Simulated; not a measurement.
{"title": "A matched pair for the selective deposition of TaN: Ta(NtBu)(NMe₂)₃, with no inhibitor, on W(110) and on Si₃N₄", "precursor": "Ta(NtBu)(NMe₂)₃ [(tert-butylimido)tris(dimethylamido)tantalum]", "series": ["Selective deposition: each precursor, with no inhibitor, on two surfaces. The first is bare W(110), and the second is amorphous Si₃N₄ with 4.3 NH₂ and 4.3 NH per nm²"], "method": "Plane-wave PAW DFT, on periodic slabs. Learned potentials quenched any glass and proposed the poses and paths, and r²SCAN+rVV10 refined the lowest, so it gives the structures, bond lengths and charges. The other functionals' energies are single points on those structures, with hybrids only where the slab has a gap. A lower pose or path may exist, and only a few sorts of first reaction were searched.", "known_errors": "Such calculations failed our test of whether they predict a measured selectivity. A kinetic rule, which we fixed beforehand, turned their energies into a call of growth on one surface, on the other, or with no selectivity. It was right for 22 of 50 published cases (44%), where always saying “no selectivity” is right for 25. Of the 25 selective cases it got 6 and had 3 backwards, and it called 9 of the other 25 selective. Where all the functionals agreed it was right for 19 of 38. On 24 further cases it got 11, as does that same guess. This tests the slabs, the energies and that rule together, and says nothing of any one energy's accuracy. The simpler comparisons of rates that are given here weren't tested themselves, and neither they nor the methods' agreement should be read as a forecast of whether or where a film grows. Each surface is one small, ideal patch, which is taken to stay as it is. A rate is that of the most reactive site that was found, however scarce, so a face with few such sites can seem as reactive as one with many. Steps, grain boundaries, dirt, later reactions, the precursor's decomposition in the gas and the growth of nuclei are left out, so a ratio of first steps' rates isn't a film's selectivity. This method's transition states missed our check against measurements: r²SCAN+rVV10 put 18 of 19, mostly of small molecules on silicon and metals, lower against the gas than experiments do, and was off by 0.38 eV on average (76% of their mean size, or 3.7 decades in a rate at 250 °C), and rev-vdW-DF2 by 0.30 eV (59%). A second check judged r²SCAN+rVV10's mean errors by pass marks that we fixed beforehand. Its measurements are mostly of small molecules, and its desorptions mostly of weakly bound ones, near 200 K. The 55 free-energy barriers to desorption from metals were 22% off, mostly too high, which passes, but is no better than guessing one value for all (rev-vdW-DF2 was 30% off, mostly too low, and misses). Without Au and Ag r²SCAN+rVV10's error is 32%, which would miss. The 31 on bare oxides and graphite were 18% off, which passes (rev-vdW-DF2 was 29% off, and misses). The 20 prefactors of desorption were 1.5 decades off, mostly too high, which only just passes, but is no better than guessing one value for all. The 16 free-energy barriers to a first reaction on metals were 26% off, mostly too low, which misses (rev-vdW-DF2 was 26% off, mostly too low, and misses). The 14 free-energy barriers to a layer's decomposition on metals were 51% off, mostly too high, which misses, and is no better than guessing one value for all (rev-vdW-DF2 was 50% off, and misses). The worst was four times too high, in a perfect layer that left its fragments no free site, and 3 more layers gave no value. The 10 chances that a precursor reacts at a collision were 4.2 decades off, too high in 8, which misses, and is no better than guessing one value for all (rev-vdW-DF2 was 4.0 decades off, too high in 8, and misses). About half of those references are our estimates from the dose that saturates a face, whereas the calculation is for its best site. The 12 chances that H₂ or CH₄ reacts at a collision with a metal were 1.6 decades off, too high in 12, which passes (rev-vdW-DF2 was 1.0 decades off, too high in 10, and passes). The 43 full layers' densities were 27% off, which misses. On metals the outcome was right for 42 of 43 molecules that react on heating, and 18 of 27 that leave whole, which misses. Another 5 of its slowest cases hadn't ended. No rate was checked for a precursor of Mo, Ru or Hf, on a native oxide, or for any precursor on a layer. The Si₃N₄ slab isn't in its lowest form. The values here count from the slab as it was prepared, unless they say otherwise.", "definitions": "Energies are electronic ones, in eV, with no zero-point term. A binding energy, a top and a reaction energy count from the surface and the molecule apart, and are negative where they lie lower. A reaction's top is its highest saddle, or what stands in for one, and its products may lie higher still. Its barrier is that top above the whole molecule's bound state, as it's given. No barrier was searched between that state and the gas or a path's start, so the desorption barrier is taken as the binding's size. A reaction's values are those of the site where its path was followed, and its product may lie lower at another. A table of the fastest reaction's rates takes each method's own fastest at each temperature. A star marks what is bound to the surface, and ·H a molecule or ligand that has taken up a hydrogen.", "rates": {"about": "Rates are by transition-state theory, from each named method's energies on r²SCAN+rVV10's structures, with a value for each temperature. The spread is the range of the methods' logarithms. rev-vdW-DF2 and optB88-vdW are close kin, so their agreement shows little. Gases are ideal, with their translation, rigid rotation, symmetry number and spin. Calculated vibrations are r²SCAN+rVV10's harmonic ones, of the whole molecule and of the surface's light atoms that it engages. A small imaginary one counts as real, and any under 50 cm⁻¹ is raised to that. Estimated vibrations come from a rule of ours, which turns a gas's rigid motions into soft vibrations and is fitted to calculated ones, so their prefactors are only typical ones. On 919 calculated states, most of them outside that fit, it misses the free energy's thermal part by 12% on average (about 13-fold in a rate at 280 °C), and by far more with bulky ligands, so it's shifted to match a like calculated state where there is one. Every site is taken to cover 0.2 nm², to match the calculated one, to ignore its neighbours and to trap each molecule that strikes it while it's empty. Desorption follows from that by detailed balance. “At once” marks a constant over kT/h, about 10¹³ s⁻¹, where this theory fails and no spread is given. A reaction's rate is how fast an unreacted site is converted for good, if that were its only reaction. A product can fall back until its by-product leaves, or until a further step uses it up, which is assumed to take a second. Only the time that a site spends unreacted is counted, so a rate can exceed that step's. An H atom that splits off an arriving molecule on a metal is assumed not to return. The rate includes the wait for a molecule, so it can't exceed the collisions, and methods that all reach that limit may still differ on the barrier. Tunnelling, other conformers and a weakly bound molecule's free gliding are left out, so the spread isn't the whole error. These are single steps on an ideal face, and not rates of growth.", "celsius": [150, 250, 350], "pressures_Pa": {"precursor": 10}}, "surfaces": {"W(110)": {"is": "bare W(110)", "work_function_eV": {"r²SCAN+rVV10": 4.99}}, "Si₃N₄": {"is": "amorphous Si₃N₄ with 4.3 NH₂ and 4.3 NH per nm²", "note": "This is one patch of 1.2 nm² of one glass, whose sites differ from each other and from other patches'. Its top has tetrahedra that share an edge, which may be unusually reactive.", "slab's_band_edges_from_the_vacuum_eV": {"r²SCAN+rVV10": {"highest_filled": -4.53, "lowest_empty": -0.76}, "HSE06-D3(BJ)": {"highest_filled": -5.15, "lowest_empty": -0.75}}}}, "precursor_on_the_clean_surfaces": {"W(110)": {"cell": "1.13 nm², 64 atoms before the gas, 3×3 k-points and 510 eV", "whole_molecule": {"held_by": "4 bonds between its Ta and the face's W and 3 bonds between its N and the face's W", "shortest_distances_Å": {"its Ta to the face's W": 2.68, "its N to the face's W": 2.01}, "its_most_stretched_bond": "Ta–N, by 15%", "bader_charge_of_the_bound_molecule_e": -0.94, "binding_energy_eV": {"r²SCAN+rVV10": -4.6, "rev-vdW-DF2": -3.99, "optB88-vdW": -4.01, "spread": "0.61 eV (13%)"}, "vibrations": "calculated", "desorption": {"log10_prefactor_per_second_at_250_C": 24.0, "log10_rate_constant_per_second": {"r²SCAN+rVV10": [-30.7, -20.2, -13.1], "rev-vdW-DF2": [-23.5, -14.4, -8.2], "optB88-vdW": [-23.6, -14.5, -8.3], "spread": [7.2, 5.8, 4.9]}}}, "fastest_reaction_by_r²SCAN+rVV10_at_250_C": {"equation": "Ta(NtBu)(NMe₂)₃ → C₁₀H₂₆N₄Ta* + H*, by C–H scission", "doubts": ["Some of these results are doubtful; see the notes after them."], "sort": "scission of one of its C–H bonds", "lengths_at_its_top_Å": {"C–H, parting": 1.29}, "bader_charge_of_the_gas's_atoms_at_its_end_e": -1.84, "barrier_eV": {"r²SCAN+rVV10": 0.57, "rev-vdW-DF2": 0.61, "optB88-vdW": 0.74, "spread": "0.17 eV (30%)"}, "top_eV": {"r²SCAN+rVV10": -4.03, "rev-vdW-DF2": -3.38, "optB88-vdW": -3.26, "spread": "0.77 eV (19%)"}, "reaction_energy_eV": {"r²SCAN+rVV10": -5.89, "rev-vdW-DF2": -5.08, "optB88-vdW": -4.92, "spread": "0.97 eV (16%)"}, "vibrations": "calculated and estimated", "log10_prefactor_per_second_at_250_C": 13.4, "notes_on_the_results": {"doubts": ["Its reaction energy is that of a lower form of the product, to which no way was calculated."]}}, "log10_rate_of_the_fastest_reaction_per_site_per_second": {"r²SCAN+rVV10": [4.1, 4.1, 4.0], "rev-vdW-DF2": [4.1, 4.1, 4.0], "optB88-vdW": [4.1, 4.1, 4.0], "spread": [0.0, 0.0, 0.0]}, "other_reactions": [{"equation": "Ta(NtBu)(NMe₂)₃ → Ta(NtBu)(NMe₂)₂* + NMe₂*", "r²SCAN+rVV10": {"top_eV": -4.32, "reaction_energy_eV": -4.91}}, {"equation": "Ta(NtBu)(NMe₂)₃ → Ta(NMe₂)₃* + NtBu*", "doubts": ["Some of these results are doubtful; see the notes after them."], "r²SCAN+rVV10": {"top_eV": -3.78, "reaction_energy_eV": -5.51}, "notes_on_the_results": {"doubts": ["On its path the molecule comes near its periodic image, so the values include that contact.", "Its reaction energy is that of a lower form of the product, to which no way was calculated."]}}]}, "Si₃N₄": {"cell": "1.16 nm², 105 atoms before the gas, 1×1 k-points and 510 eV", "doubts": ["Some of these results are doubtful; see the notes after them."], "whole_molecule": {"held_by": "no bond or hydrogen bond, going by distances", "shortest_distances_Å": {"its Ta to the face's H": 3.11}, "bader_charge_of_the_bound_molecule_e": -0.01, "binding_energy_eV": {"r²SCAN+rVV10": -1.15, "rev-vdW-DF2": -0.98, "optB88-vdW": -1.35, "HSE06-D3(BJ)": -1.29, "ωB97M-V": -1.27, "spread": "0.37 eV (32%)"}, "vibrations": "calculated", "desorption": {"log10_prefactor_per_second_at_250_C": 19.3, "log10_rate_constant_per_second": {"r²SCAN+rVV10": [6.8, 9.2, 10.8], "rev-vdW-DF2": [8.9, 10.9, 12.2], "optB88-vdW": [4.4, 7.3, 9.2], "HSE06-D3(BJ)": [5.1, 7.9, 9.7], "ωB97M-V": [5.3, 8.0, 9.8], "spread": [4.5, 3.6, 3.0]}}}, "fastest_reaction_by_r²SCAN+rVV10_at_250_C": {"equation": "N–H* + Ta(NtBu)(NMe₂)₃ → N–Ta(NtBu)(NMe₂)₂* + HNMe₂", "doubts": ["Some of these results are doubtful; see the notes after them."], "sort": "exchange of its NMe₂ with the face's N–H", "lengths_at_its_top_Å": {"N–H, parting": 1.25, "H–N, forming": 1.37, "Ta–N, forming": 2.34}, "barrier_eV": {"r²SCAN+rVV10": 0.55, "rev-vdW-DF2": 0.57, "optB88-vdW": 0.57, "HSE06-D3(BJ)": 0.57, "ωB97M-V": 0.62, "spread": "0.07 eV (13%)"}, "top_eV": {"r²SCAN+rVV10": -0.6, "rev-vdW-DF2": -0.41, "optB88-vdW": -0.78, "HSE06-D3(BJ)": -0.72, "ωB97M-V": -0.65, "spread": "0.37 eV (62%)"}, "reaction_energy_with_the_by_product_in_the_gas_eV": {"r²SCAN+rVV10": -0.79, "rev-vdW-DF2": -0.69, "optB88-vdW": -0.96, "HSE06-D3(BJ)": -1.06, "ωB97M-V": -0.95, "spread": "0.37 eV (47%)"}, "desorption_barrier_of_the_by_product_eV": {"r²SCAN+rVV10": 0.61, "rev-vdW-DF2": 0.48, "optB88-vdW": 0.63, "HSE06-D3(BJ)": 0.52, "ωB97M-V": 0.66, "spread": "0.18 eV (30%)"}, "vibrations": "calculated", "log10_prefactor_per_second_at_250_C": 11.1, "notes_on_the_results": {"doubts": ["On its path the molecule comes near its periodic image, so the values include that contact."]}}, "log10_rate_of_the_fastest_reaction_per_site_per_second": {"r²SCAN+rVV10": [3.0, 1.6, 0.7], "rev-vdW-DF2": [0.8, -0.2, -0.9], "optB88-vdW": [4.1, 3.3, 2.1], "HSE06-D3(BJ)": [3.9, 2.8, 1.6], "ωB97M-V": [3.5, 2.1, 1.1], "spread": [3.3, 3.5, 3.0]}, "other_reactions": [{"equation": "N–H* + Ta(NtBu)(NMe₂)₃ → N–Ta(NHtBu)(NMe₂)₃*", "r²SCAN+rVV10": {"top_eV": -0.45, "reaction_energy_eV": -1.4}, "notes_on_the_results": {"doubts": ["At 250 °C its product mostly falls back."]}}, {"equation": "Ta(NtBu)(NMe₂)₃ → TaC₁₀H₂₇N₄*, with new covalent bonds, with further changes of bonds", "r²SCAN+rVV10": {"top_eV": 0.09, "reaction_energy_eV": -1.62}, "notes_on_the_results": {"doubts": ["Bonds other than its own changed too, and the energies include that."]}}], "notes_on_the_results": {"doubts": ["The bound molecule comes within 2.7 Å of its periodic image, so its energy includes that contact."]}}}, "comparison": {"about": "These are calculated steps on ideal slabs, and no forecast of whether or where a film grows, even where the methods agree. A rule that we built on such steps called 22 of 50 published cases of selective deposition rightly (44%), where always saying “no selectivity” gets 25. What follows comes from the same states as the rates above. The precursor's uptake is how often an empty site gains it for at least a second. Where the bound molecule stays that long, every collision is assumed to count, less any that a calculated saddle before that state turns back. Otherwise it's the collisions times the chance of its likeliest reaction that leaves its central atom there. It has a range where a product can fall back or carry that atom off, or where the whole molecule, if it ignored its neighbours, would fill most sites but leaves within a second, as the further step that uses that state up takes a second or no time. Where r²SCAN+rVV10 has a by-product leave within that second, its calculated exit is the further step, and gives no range.", "log10_of_the_precursor's_uptake_on_W(110)_over_that_on_Si₃N₄": {"r²SCAN+rVV10": [1.1, 2.5, 3.4], "rev-vdW-DF2": [3.4, 4.3, 4.9], "optB88-vdW": [0.0, 0.8, 1.9], "spread": [3.4, 3.5, 3.0]}, "at_250_C": "By r²SCAN+rVV10, on W(110) the precursor binds by 4.6 eV and stays, and is assumed to be taken up at every collision, which is an upper limit, as any barrier on its way in is left out. On Si₃N₄ the precursor is taken up by reacting (N–H* + Ta(NtBu)(NMe₂)₃ → N–Ta(NtBu)(NMe₂)₂* + HNMe₂), at about 10^2 s⁻¹. Its calculated uptake is at least tenfold faster on W(110) by r²SCAN+rVV10 and rev-vdW-DF2, but within tenfold on the two by optB88-vdW. It's over 1 s⁻¹ on both by r²SCAN+rVV10 and optB88-vdW."}, "run_times": {"about": "Measured hours of all the calculations that this pair draws on, most of which other records share. A card is a GPU.", "programs": ["dft", "dft", "PET-MAD-S 1.6.0", "simple-dftd3 1.7"], "r²SCAN+rVV10": {"core_hours": 735.54}, "rev-vdW-DF2": {"core_hours": 38.3}, "optB88-vdW": {"core_hours": 57.29}, "HSE06-D3(BJ)": {"core_hours": 18.53, "card_hours": 0.01}, "ωB97M-V": {"core_hours": 38.68, "card_hours": 0.01}, "searches, and other runs": {"core_hours": 155.98, "card_hours": 0.07}}}